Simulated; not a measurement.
{"formula": "SrLa3Se4", "space_group": "Cmmm", "property": "electric field gradients and quadrupole couplings", "method": {"name": "r²SCAN+rVV10", "program": "dft", "known_error": "In our tests on 74 crystals, 83 quadrupole couplings of various elements lay typically 10% from the measured ones, and within 25% four times in five, though small ones can be far off."}, "notes": ["The gradients are for atoms at rest. Vzz is the tensor's principal value of largest size. A coupling is the size of eQVzz/h, for the isotope's tabulated quadrupole moment Q (Stone, IAEA, INDC(NDS)-0833, 2021). A site's number counts its element's sites in the structure's order."], "caution": "Some of these results are doubtful; see the notes after them.", "values": {"sites": {"Sr": {"Vzz_1e21_V_per_m2": 0.2, "asymmetry": 0.09, "isotope": "87Sr", "quadrupole_coupling_size_MHz": 1.5, "highest_NQR_line_MHz": 0.251}, "La1": {"Vzz_1e21_V_per_m2": -0.2, "asymmetry": 0.25, "Vzz_axis": "along b (towards a neighbouring Se)", "isotope": "139La", "quadrupole_coupling_size_MHz": 0.985, "highest_NQR_line_MHz": 0.21}, "La2": {"Vzz_1e21_V_per_m2": 0.41, "asymmetry": 0.65, "Vzz_axis": "at 12° to its shortest bond (to Se)", "isotope": "139La", "quadrupole_coupling_size_MHz": 2.06, "highest_NQR_line_MHz": 0.421}, "Se1": {"Vzz_1e21_V_per_m2": 0.09, "asymmetry": 0.01}, "Se2": {"Vzz_1e21_V_per_m2": 0.15, "asymmetry": 0.02}}}, "structure": {"cell": {"a": 8.666, "b": 12.221, "c": 4.305}, "sites": [["Sr", "2a", 0, 0, 0], ["La", "2b", 0.5, 0, 0], ["La", "4f", 0.25, 0.25, 0.5], ["Se", "4h", 0.2508, 0, 0.5], ["Se", "4i", 0, 0.2499, 0]], "relaxed_in": "r²SCAN+rVV10", "starting_structure": "a calculated one from the Alexandria database"}, "ground_state": {"method": "r²SCAN+rVV10", "program": "dft", "energy_above_hull_meV_per_atom": 32, "magnetic_order": "none"}, "notes_on_the_results": {"notes": ["At Sr, Se1 and Se2, a coarser mesh of k-points may change the gradient by up to a quarter, or by 0.04 × 10²¹ V/m² where it is small."]}, "run_times": {"this_property": ["r²SCAN+rVV10 single point with electric field gradients, 2 runs (8 atoms): 14 s (864 k-points) and 29 s (1,920 k-points) on 16 vCPUs (AMD EPYC)."]}}